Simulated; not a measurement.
{"formula": "CaMg14Ga", "space_group": "Amm2", "property": "electric field gradients and quadrupole couplings", "method": {"name": "r²SCAN", "program": "dft", "known_error": "In our tests on 74 crystals, 83 quadrupole couplings of various elements lay typically 10% from the measured ones, and within 25% four times in five, though small ones can be far off."}, "notes": ["The gradients are for atoms at rest. Vzz is the tensor's principal value of largest size. A coupling is the size of eQVzz/h, for the isotope's tabulated quadrupole moment Q (Stone, IAEA, INDC(NDS)-0833, 2021). A site's number counts its element's sites in the structure's order."], "caution": "Some of these results are doubtful; see the notes after them.", "structure": {"cell": {"a": 10.323, "b": 6.309, "c": 11.297}, "sites": [["Ca", "2a", 0, 0, 0], ["Mg", "2b", 0.5, 0, 0.0091], ["Mg", "2b", 0.5, 0, 0.5069], ["Mg", "4c", 0.2349, 0, 0.3498], ["Mg", "4c", 0.2598, 0, 0.8413], ["Mg", "4d", 0, 0.2432, 0.7497], ["Mg", "4e", 0.5, 0.2452, 0.259], ["Mg", "8f", 0.254, 0.2482, 0.596], ["Ga", "2a", 0, 0, 0.5203]], "relaxed_in": "r²SCAN", "starting_structure": "a calculated one from the Alexandria database"}, "values": {"sites": {"Ca": {"Vzz_1e21_V_per_m2": 1.06, "asymmetry": 0.57, "isotope": "43Ca", "quadrupole_coupling_size_MHz": 1.04, "highest_NQR_line_MHz": 0.216}, "Mg1": {"Vzz_1e21_V_per_m2": 0.33, "asymmetry": 0.02, "isotope": "25Mg", "quadrupole_coupling_size_MHz": 1.58, "highest_NQR_line_MHz": 0.473}, "Mg2": {"Vzz_1e21_V_per_m2": 0.26, "asymmetry": 0.23, "isotope": "25Mg", "quadrupole_coupling_size_MHz": 1.24, "highest_NQR_line_MHz": 0.37}, "Mg3": {"Vzz_1e21_V_per_m2": 0.15, "asymmetry": 0.86, "isotope": "25Mg", "quadrupole_coupling_size_MHz": 0.732, "highest_NQR_line_MHz": 0.198}, "Mg4": {"Vzz_1e21_V_per_m2": -0.14, "asymmetry": 0.26, "isotope": "25Mg", "quadrupole_coupling_size_MHz": 0.671, "highest_NQR_line_MHz": 0.199}, "Mg5": {"Vzz_1e21_V_per_m2": -0.45, "asymmetry": 0.89, "isotope": "25Mg", "quadrupole_coupling_size_MHz": 2.18, "highest_NQR_line_MHz": 0.588}, "Mg6": {"Vzz_1e21_V_per_m2": 0.21, "asymmetry": 0.68, "isotope": "25Mg", "quadrupole_coupling_size_MHz": 0.99, "highest_NQR_line_MHz": 0.276}, "Mg7": {"Vzz_1e21_V_per_m2": -0.25, "asymmetry": 0.81, "isotope": "25Mg", "quadrupole_coupling_size_MHz": 1.21, "highest_NQR_line_MHz": 0.33}, "Ga": {"Vzz_1e21_V_per_m2": -5.81, "asymmetry": 0.06, "Vzz_axis": "along b (towards a neighbouring Ca)", "isotope": "69Ga", "quadrupole_coupling_size_MHz": 24.0, "highest_NQR_line_MHz": 12.0}}}, "ground_state": {"method": "r²SCAN", "program": "dft", "energy_above_hull_meV_per_atom": 59, "magnetic_order": "none"}, "notes_on_the_results": {"notes": ["By Löwdin's projections, Ga's p orbital along the axis of Vzz holds 1.20 electrons, and the two across it 1.12 each on average. These counts move charge from anions to cations, so they compare only between sites with like neighbours, and to about 0.03 electron. In our tests an imbalance of under 0.2 electron followed the gradient poorly.", "At Ca, Mg1, Mg2, Mg3, Mg4, Mg5, Mg6 and Mg7, a coarser mesh of k-points may change the gradient by up to a quarter, or by 0.04 × 10²¹ V/m² where it is small.", "Where the asymmetry is near 1, Vzz's sign and axis say little.", "The remaining notes are on the crystal's structure and ground state.", "Learned potentials relaxed some other structures of this formula and put them higher, and DFT didn't calculate them, so one may still be lower."]}, "run_times": {"this_property": ["r²SCAN single point with electric field gradients, 2 runs (16 atoms): 17 s (256 k-points) and 30 s (480 k-points) on 16 vCPUs (AMD EPYC).", "r²SCAN single point (16 atoms, 648 k-points): 45 s on 16 vCPUs (AMD EPYC).", "Together these used 25 vCPU-minutes."]}}